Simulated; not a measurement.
{"formula": "Y2CuAuSn2", "space_group": "Pm", "property": "Mössbauer parameters", "of": {"nucleus": "119Sn"}, "method": {"name": "r²SCAN", "program": "dft", "known_error": "In our tests its isomer shifts missed 27 measured ones by 0.12 mm/s on average, and its splittings were typically a quarter off, and too large for tin(II)."}, "notes": ["The parameters are for atoms at rest. Velocities are for the γ ray of 23.87 keV. The splitting has the sign of eQVzz, for the excited level's tabulated quadrupole moment Q of −132 mb (Stone, IAEA, INDC(NDS)-0833, 2021). A site's number counts its element's sites in the structure's order.", "The isomer shift is against CaSnO₃ or SnO₂, from the density at the nucleus by a straight line that is fitted to the measured shifts of 27 sites. How well it ranks similar crystals hasn't been tested.", "Spin–orbit coupling is left out, which can move the gradients at and beside Au and Sn. In our tests it moved some heavy elements' by next to nothing, and Bi's in Bi₂Se₃ by over half.", "Where the asymmetry is near 1, the signs and Vzz's axis say little."], "structure": {"cell": {"a": 8.069, "b": 4.651, "c": 15.425, "beta": 99.89}, "sites": [["Y", "1a", 0, 0, 0], ["Y", "1a", 0.2437, 0, 0.7508], ["Y", "1a", 0.4926, 0, 0.5022], ["Y", "1a", 0.7469, 0, 0.2444], ["Y", "1b", 0.0038, 0.5, 0.5031], ["Y", "1b", 0.2458, 0.5, 0.2445], ["Y", "1b", 0.5001, 0.5, 0.0029], ["Y", "1b", 0.7564, 0.5, 0.7543], ["Cu", "1a", 0.1847, 0, 0.5647], ["Cu", "1a", 0.687, 0, 0.0598], ["Cu", "1a", 0.9375, 0, 0.8147], ["Cu", "1b", 0.185, 0.5, 0.0598], ["Au", "1a", 0.4351, 0, 0.3119], ["Au", "1b", 0.4374, 0.5, 0.814], ["Au", "1b", 0.6865, 0.5, 0.5647], ["Au", "1b", 0.9357, 0.5, 0.3123], ["Sn", "1a", 0.1237, 0, 0.3792], ["Sn", "1a", 0.3714, 0, 0.1193], ["Sn", "1a", 0.6329, 0, 0.8787], ["Sn", "1a", 0.8815, 0, 0.6298], ["Sn", "1b", 0.1191, 0.5, 0.8779], ["Sn", "1b", 0.3661, 0.5, 0.625], ["Sn", "1b", 0.6233, 0.5, 0.3751], ["Sn", "1b", 0.8727, 0.5, 0.1193]], "relaxed_in": "r²SCAN", "starting_structure": "a calculated one from the Open Quantum Materials Database"}, "values": {"sites": {"Sn1": {"isomer_shift_mm_per_s": 1.71, "quadrupole_splitting_mm_per_s": 0.15, "Vzz_1e21_V_per_m2": -1.81, "asymmetry": 0.21, "Vzz_axis": "towards a neighbouring Cu"}, "Sn2": {"isomer_shift_mm_per_s": 1.7, "quadrupole_splitting_mm_per_s": -0.24, "Vzz_1e21_V_per_m2": 2.8, "asymmetry": 0.37, "Vzz_axis": "towards a neighbouring Au"}, "Sn3": {"isomer_shift_mm_per_s": 1.69, "quadrupole_splitting_mm_per_s": 0.3, "Vzz_1e21_V_per_m2": -3.53, "asymmetry": 0.5, "Vzz_axis": "at 25° to its shortest bond (to Cu)"}, "Sn4": {"isomer_shift_mm_per_s": 1.7, "quadrupole_splitting_mm_per_s": 0.21, "Vzz_1e21_V_per_m2": -2.24, "asymmetry": 0.85, "Vzz_axis": "at 27° to its shortest bond (to Cu)"}, "Sn5": {"isomer_shift_mm_per_s": 1.69, "quadrupole_splitting_mm_per_s": -0.27, "Vzz_1e21_V_per_m2": 3.0, "asymmetry": 0.79, "Vzz_axis": "towards a neighbouring Au"}, "Sn6": {"isomer_shift_mm_per_s": 1.7, "quadrupole_splitting_mm_per_s": 0.2, "Vzz_1e21_V_per_m2": -2.3, "asymmetry": 0.42, "Vzz_axis": "along b"}, "Sn7": {"isomer_shift_mm_per_s": 1.72, "quadrupole_splitting_mm_per_s": -0.06, "Vzz_1e21_V_per_m2": 0.75, "asymmetry": 0.23, "Vzz_axis": "at 59° to its shortest bond (to Au)"}, "Sn8": {"isomer_shift_mm_per_s": 1.7, "quadrupole_splitting_mm_per_s": -0.3, "Vzz_1e21_V_per_m2": 3.57, "asymmetry": 0.19, "Vzz_axis": "towards a neighbouring Au"}}, "mean_isomer_shift_mm_per_s": 1.7}, "ground_state": {"method": "r²SCAN", "program": "dft", "energy_above_hull_meV_per_atom": 9, "magnetic_order": "none"}, "notes_on_the_results": {"notes": ["By Löwdin's projections, Sn3's valence shell holds 1.42 s and 3.29 p electrons, of which the p orbital along the axis of Vzz holds 1.12 electrons, and the two across it 1.08 each on average; Sn5's valence shell holds 1.41 s and 3.33 p electrons, of which the p orbital along the axis of Vzz holds 1.09 electrons, and the two across it 1.12 each on average; Sn8's valence shell holds 1.41 s and 3.33 p electrons, of which the p orbital along the axis of Vzz holds 1.08 electrons, and the two across it 1.13 each on average. These counts move charge from anions to cations, so they compare only between sites with like neighbours, and to about 0.03 electron. In our tests an imbalance of under 0.2 electron followed the gradient poorly. In a few test crystals an s electron was worth about +3.6 mm/s of shift, and a p electron −0.4."]}, "run_times": {"this_property": ["r²SCAN single point with electric field gradients, 2 runs (24 atoms): 2.0 min (162 k-points) and 5.1 min (336 k-points) on 16 vCPUs (Intel Xeon).", "r²SCAN single point (24 atoms, 162 k-points): 2.2 min on 16 vCPUs (Intel Xeon).", "Together these used 2.5 vCPU-hours."]}}